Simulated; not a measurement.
{"formula": "Ca4Ag3F12", "space_group": "Im-3", "property": "plasma frequency and Fermi velocity", "method": {"name": "r²SCAN", "program": "The DFT code and BoltzTraP2 26.3.1", "known_error": "In our tests on 28 metals, its plasma frequencies missed the measured ones by 13% in the median and were mostly too high, most of all in the magnets Fe and FeSn, at 1.7 and 2.6 times the measured."}, "notes": ["BoltzTraP2 interpolated the bands from 119 irreducible k-points. The sums over the Fermi surface are at 300 K, without spin–orbit coupling. The plasma frequency is Drude's, unscreened. All electrons are taken to have one mean free path λ, which isn't calculated. Correlations that make electrons heavier are left out.", "These are the figures of the magnetic order that is given, and can change much with that order.", "The remaining notes are on the crystal's structure and ground state.", "Without a U, r²SCAN can turn an insulating oxide or halide with moments into a metal.", "r²SCAN can give a metal moments that are too large, or that the real one lacks, and can choose the wrong order."], "caution": "The crystal's structure or ground state is in some doubt; see the notes after the results.", "structure": {"cell": {"a": 8.499}, "sites": [["Ag", "6b", 0, 0.5, 0.5], ["Ca", "8c", 0.25, 0.25, 0.25], ["F", "24g", 0, 0.1914, 0.3156]], "relaxed_in": "r²SCAN", "starting_structure": "a calculated one from the Alexandria database"}, "values": {"plasma_frequency_eV": 0.22, "rms_fermi_velocity_1e5_m_per_s": 0.15, "resistivity_times_mean_free_path_1e-16_ohm_m2": 169, "spin_polarisation_of_current_percent": -100}, "ground_state": {"method": "r²SCAN", "program": "dft", "energy_above_hull_meV_per_atom": 82, "magnetic_order": "ferromagnetic", "kind_of_order_is_decided_in_this_method": false}, "notes_on_the_results": {"notes": ["The mean plasma frequency is 0.00 eV for the majority spin and 0.22 eV for the minority spin, which add in squares. In these sums the two spins have 0.00 and 1.28 states per eV and atom. With one relaxation time, the current's spin polarisation is 100%, in favour of the minority spin.", "The remaining notes are on the crystal's structure and ground state.", "The magnetic order is undecided, since the lowest states are too close to rank with confidence."]}, "run_times": {"this_property": ["r²SCAN single point with band energies, 5 runs (19 atoms, 256 k-points, spin-polarised): from 17 s (bands at 23 k-points) to 46 s (bands at 320 k-points) on 16 vCPUs (AMD EPYC), summing to 2.9 min.", "BoltzTraP2, band interpolation and Boltzmann transport, 3 runs (19 atoms, 3 bands): from 3 s (23 irreducible k-points) to 3 s (119 irreducible k-points) on 4 vCPUs (AMD EPYC), summing to 9 s.", "Together these used 46 vCPU-minutes."]}}